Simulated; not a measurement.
{"formula": "KTlGeO4", "space_group": "P2_1/m", "property": "effective masses", "method": {"name": "r²SCAN without spin–orbit coupling or phonons, as the bare bands' conductivity masses, averaged over each edge's carriers at 300 K", "program": "The DFT code and BoltzTraP2 26.3.1", "known_error": "In our tests against HSE06 with spin–orbit coupling, r²SCAN's mean masses were 8% off for the electrons of 12 semiconductors and 13% off for the holes of nine, which were mostly too light."}, "notes": ["A carrier's mass is the harmonic mean over directions.", "The distance to the next band is the least at one k-point, among the states within 0.1 eV of the edge.", "Values are capped at 50 mₑ. A heavier mass is only rough, and the interpolation's noise can make it far too light.", "The remaining notes are on the crystal's structure and ground state.", "The gap in r²SCAN is typically 20 to 30% too narrow, by our tests."], "structure": {"cell": {"a": 5.683, "b": 5.819, "c": 7.245, "beta": 107.6}, "sites": [["K", "2e", 0.1998, 0.25, 0.4363], ["Tl", "2e", 0.2974, 0.25, 0.9552], ["Ge", "2e", 0.7596, 0.25, 0.8377], ["O", "2e", 0.9457, 0.25, 0.6855], ["O", "2e", 0.9725, 0.25, 0.0695], ["O", "4f", 0.4598, 0.5228, 0.1887]], "relaxed_in": "r²SCAN", "starting_structure": "a calculated one from the Alexandria database"}, "values": {"electron_mass_mₑ": 0.43, "electron_masses_by_direction_mₑ": {"along a": 0.35, "along b": 0.35, "normal to the ab plane": 0.77}, "electron_density_of_states_mass_mₑ": 0.44, "effective_density_of_conduction_states_at_300_K_per_cm3": 7.3e+18, "conduction_bottom_at": "Γ", "distance_to_the_next_conduction_band_eV": 1.98, "hole_mass_mₑ": 2.8, "hole_masses_by_direction_mₑ": {"along b": 1.0, "at 3° from a": 13, "at 3° from the normal to the ab plane": "over 50"}, "hole_density_of_states_mass_mₑ": 5.3, "effective_density_of_valence_states_at_300_K_per_cm3": 3.1e+20, "valence_top_at": "Γ", "distance_to_the_next_valence_band_eV": 0.09}, "ground_state": {"method": "r²SCAN", "program": "dft", "energy_above_hull_meV_per_atom": 66, "magnetic_order": "none"}, "notes_on_the_results": {"notes": ["Holes, whose edge lies at Γ: 1.00 mₑ along b, 12.8 at 3° from a and 92 at 3° from the normal to the ab plane, with a harmonic mean of 2.76. Their density-of-states mass, with all bands and valleys, is 5.35 mₑ. At the edge's own wavevector, the next band lies 0.31 eV lower. Among the states within 0.1 eV of the edge, that vertical distance falls to about 0.09 eV."]}, "run_times": {"this_property": ["r²SCAN single point with band energies, 5 runs (14 atoms, 40 k-points): from 11 s (bands at 78 k-points) to 13 s (bands at 257 k-points) on 16 vCPUs (Intel Xeon), summing to 59 s.", "BoltzTraP2, band interpolation and Boltzmann transport (14 atoms, 6 bands, 589 irreducible k-points): 13 s on 4 vCPUs (AMD EPYC).", "Together these used 17 vCPU-minutes."]}}